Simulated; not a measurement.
{"formula": "Eu2Ge", "space_group": "Pnma", "property": "magnetic moments under pressure", "method": {"name": "r²SCAN, from cells of slightly less and more volume with the shape and atoms relaxed, at 0 K", "program": "dft", "known_error": "In our tests of r²SCAN on three strongly magnetic metals, the net moment's fall with pressure was within 12% of the measured one in two of them, but three times too small in YFe₂, and in 29 crystals whose d ln m/d ln V was 1 or more, another meta-GGA found no magnetic order in half, and typically differed by a factor of two in the rest."}, "notes": ["The remaining notes are on the crystal's structure and ground state.", "r²SCAN puts Eu's filled 4f levels too high, which narrows the gap of a compound of divalent Eu or closes it, and its volume can be 5% too small.", "r²SCAN can choose the wrong magnetic order in a metal."], "values": {"log_moment_slope_with_log_volume": -0.01, "hydrostatic_bulk_modulus_GPa": 31.9}, "structure": {"cell": {"a": 7.693, "b": 4.928, "c": 9.433}, "sites": [["Eu", "4c", 0.0249, 0.25, 0.1787], ["Eu", "4c", 0.1522, 0.25, 0.5765], ["Ge", "4c", 0.2467, 0.25, 0.8922]], "relaxed_in": "r²SCAN", "starting_structure": "a measured one from the Crystallography Open Database"}, "ground_state": {"method": "r²SCAN", "program": "dft", "energy_above_hull_meV_per_atom": 0, "magnetic_order": "ferromagnetic"}, "notes_on_the_results": {"notes": ["With 2% less and more volume (steps of 0.02 in ln V), and the shape and atoms relaxed, in the same magnetic order, the pressure changes by +0.65 and −0.63 GPa, which is a bulk modulus of 31.9 GPa. Each 1% of volume changes a by 0.71%, b by 0.16% and c by 0.13%.", "The integral of the spin density's size, which is 4.82 μB per atom, changes by +0.02% when squeezed and by −0.02% when stretched, so d ln m/d ln V is −0.01. The net moment doesn't change."]}, "run_times": {"this_property": ["r²SCAN relaxation in a fixed cell, 8 runs (12 atoms, 240 k-points, spin-polarised): from 40 s (1 step) to 89 s (4 steps) on 16 vCPUs (AMD EPYC), summing to 8.2 min."]}}